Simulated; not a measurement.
{"material": "amorphous Si₈₃La₁₇ oxide", "nominal_atomic_percent": {"La": 5.83, "O": 65.69, "Si": 28.47}, "how_its_cells_were_made": "The learned potential PET-MAD-S 1.6 cooled 6 melts of about 102 atoms (starting temperature 3900 to 4300 K) at 85 to 96 K/ps, with its pressure corrected to DFT's, to 45% of their starting temperature, and then to 300 K in a few ps. VASP, in r²SCAN+rVV10 without spin, then relaxed each glass's atoms and volume at 0 K. Springs kept the hot anions from pairing. So fast a quench leaves more disorder than a real glass has, and the composition may really crystallise or unmix.", "cell": "Number 4 of 6. One cell's values scatter about the glass's.", "atoms_in_the_cell": {"La": 6, "O": 67, "Si": 29}, "structure": {"method": "A learned potential's quench, last relaxed in r²SCAN+rVV10 by our DFT code.", "cubic_cell_side_angstrom": 11.426, "positions_angstrom": {"La": [[1.96, 0.77, 1.67], [4.27, 1.46, 4.94], [4.54, 4.51, 7.84], [0.31, 0.56, 5.26], [5.53, 5.48, 11.29], [10.15, 10.06, 2.59]], "O": [[8.47, 9.81, 6.63], [0.7, 8.42, 10.62], [9.19, 10.2, 0.58], [11.12, 5.4, 7.01], [5.68, 5.06, 2.28], [8.76, 5.99, 8.18], [0.73, 1.21, 8.67], [2.01, 4.95, 3.65], [0.42, 10.44, 1.0], [0.66, 3.59, 5.37], [10.5, 9.69, 5.02], [11.33, 3.54, 2.88], [1.8, 7.48, 4.48], [11.03, 6.54, 9.31], [8.98, 3.47, 8.05], [5.79, 8.85, 7.59], [4.46, 9.18, 9.7], [1.59, 3.6, 7.83], [8.43, 0.96, 7.88], [10.1, 7.21, 0.44], [3.71, 4.32, 10.14], [3.98, 10.72, 7.09], [7.83, 2.54, 5.88], [2.04, 9.74, 5.8], [7.72, 9.19, 4.25], [1.68, 10.23, 8.45], [5.89, 7.55, 3.26], [4.48, 3.17, 6.18], [7.34, 6.86, 11.38], [10.88, 10.58, 7.34], [1.84, 8.27, 1.46], [10.85, 0.99, 2.75], [8.28, 7.96, 2.16], [6.21, 10.8, 5.83], [8.84, 2.57, 3.46], [9.68, 2.83, 1.01], [4.96, 2.36, 11.13], [6.39, 10.01, 2.26], [1.16, 10.21, 3.52], [2.05, 2.19, 3.67], [6.68, 4.51, 9.1], [8.79, 5.31, 1.51], [2.64, 10.21, 11.29], [2.19, 1.29, 6.54], [3.29, 2.06, 8.96], [10.32, 7.91, 7.09], [8.06, 10.59, 9.7], [7.27, 1.62, 10.15], [6.67, 1.07, 1.3], [2.36, 2.25, 0.05], [5.16, 10.93, 0.11], [4.39, 8.56, 0.83], [3.67, 6.6, 2.2], [6.28, 1.71, 3.95], [9.03, 4.51, 10.41], [6.03, 0.06, 8.38], [2.24, 5.52, 6.22], [7.16, 3.51, 0.47], [10.76, 10.93, 9.93], [4.9, 6.64, 9.01], [4.24, 0.32, 2.43], [9.62, 8.65, 9.81], [8.4, 0.25, 4.59], [4.21, 6.06, 4.6], [3.25, 8.25, 7.64], [10.33, 1.85, 6.35], [3.45, 9.03, 3.4]], "Si": [[4.64, 8.1, 8.51], [2.58, 6.05, 4.7], [0.28, 11.09, 8.65], [8.57, 6.84, 0.96], [10.05, 9.4, 6.52], [7.45, 0.48, 9.04], [10.27, 6.48, 7.87], [1.33, 9.33, 0.35], [3.49, 2.75, 10.48], [3.35, 8.15, 2.02], [1.2, 3.57, 3.84], [6.98, 8.65, 2.91], [4.2, 9.73, 11.15], [8.95, 2.24, 7.03], [4.98, 6.18, 3.13], [6.5, 2.08, 0.05], [9.4, 10.14, 10.44], [8.28, 4.61, 8.94], [5.59, 11.32, 1.66], [1.98, 2.0, 7.97], [10.15, 2.45, 2.53], [5.57, 10.42, 7.28], [2.05, 9.1, 4.28], [2.69, 9.73, 7.29], [10.71, 7.64, 10.43], [7.72, 10.39, 5.33], [7.77, 1.82, 4.43], [8.72, 4.04, 0.5], [0.99, 4.53, 6.64]]}}, "density": {"method": "The volume that VASP's r²SCAN+rVV10 gave after the learned potential's quench.", "known_error": "It was 4% from the measured density (root mean square) in 45 oxide glasses and dense films.", "g_per_cm3": 3.03}, "thermal_conductivity": {"method": "Calculated by the harmonic theory of Allen and Feldman, in r²SCAN+rVV10 without spin, by our plane-wave PAW DFT code. That relaxed the cell's atoms again at its volume, to 0.003 eV/Å, and found its force constants by perturbation theory, at 500 eV and Γ. They were interpolated to 4×4×4 wavevectors, with the long-ranged forces of the Born charges. A mode's diffusivity sums its couplings to the others by the heat flux, and we gave that sum's delta function a Gaussian's standard deviation of 1.4 meV, which is four spacings of the lower half of the modes. The modes have Bose–Einstein statistics, and the structure is frozen at every temperature. Anharmonicity, the long free paths of sound waves, any electrons' heat and a film's interfaces are left out.", "known_error": "It usually reads low, and it failed its check on films. For about 55 bulk oxide glasses at room temperature, it gave a median 0.8 of the measured value, and 0.65 to 1.1 for eight in ten. About a quarter of those were measured as diffusivities, which we multiplied by our own heat capacities. For 19 oxide and nitride films the median was 0.8 too, but that range was 0.5 to 1.6, and it predicted the changes between one laboratory's films no better than assuming none. In–Zn and In–Ga–Zn oxides read 0.45 to 0.75, and no oxide of Hf or Zr could be checked. Other temperatures are nearly unchecked, and the cold values can be much lower still, as Si₃N₄'s was at 100 K.", "at_300_k_w_per_m_k": 0.776, "along_x_y_and_z_at_300_k_w_per_m_k": [0.74, 0.78, 0.81], "by_temperature_w_per_m_k": {"100 K": 0.383, "150 K": 0.533, "200 K": 0.64, "250 K": 0.718, "300 K": 0.776, "400 K": 0.858, "500 K": 0.909, "600 K": 0.943}}, "dielectric_response": {"method": "Perturbation theory in r²SCAN+rVV10 by our DFT code, on a shifted 2×2×2 mesh, with the ions' part from the harmonic modes at Γ. One soft mode can dominate that part in a cell.", "known_error": "These weren't themselves checked against measurements. In 356 oxide cells both constants were a median 2% above those of a method in VASP, whose static constant erred by about 25% against measured oxides. That one was 1.6 to 1.8 times too high for five of nine films with much La or Zr, and only 0.4 to 0.6 of the four highest measured constants, those of Nb₂O₅, SrTa₂O₆, LaLuO₃ and a bismuth borate.", "electronic_dielectric_constant": 2.5, "static_dielectric_constant": 6.86, "mean_born_charges_e": {"La": 3.82, "O": -1.75, "Si": 3.25}}, "run_times": ["r²SCAN+rVV10 relaxation, perturbation theory with a field and Allen–Feldman sums in our DFT code (102 atoms): 460 s on 16 vCPUs (AMD EPYC)."]}